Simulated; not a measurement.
{"formula": "ZrAl3", "space_group": "I4/mmm", "property": "relaxed structure and ground state", "method": {"name": "optB88-vdW", "program": "VASP 6.6.1", "in_general": "The crystal is relaxed with density functional theory in VASP, a plane-wave PAW code, using optB88-vdW, a nonlocal van der Waals functional, with spin. DFT starts from a learned potential's guess (PET-MAD or PET-OMat) where that lies near the starting structure, and from the starting structure too where the guess goes far. A few collinear magnetic orders are tried wherever a moment survives, and the relaxation keeps the starting symmetry unless such an order lowers it. All this is at 0 K, for perfectly ordered crystals, without zero-point energy, spin–orbit coupling or a Hubbard U. VASP gives the energies, forces and stresses, and our own optimiser moves the atoms and the cell, with the stress corrected for the finite cutoff."}, "values": {"volume_Å3_per_atom": 17.49, "density_g_per_cm3": 4.09, "formation_energy_eV_per_atom": -0.499, "band_gap_eV": 0.0, "magnetic_order": "none"}, "structure": {"cell": {"a": 4.016, "c": 17.354}, "sites": [["Zr", "4e", 0, 0, 0.1187], ["Al", "4c", 0, 0.5, 0], ["Al", "4d", 0, 0.5, 0.25], ["Al", "4e", 0, 0, 0.3751]], "relaxed_in": "optB88-vdW", "starting_structure": "a measured one from the Crystallography Open Database", "before_relaxation": {"space_group": "I4/mmm", "cell": {"a": 3.999, "c": 17.283}, "sites": [["Zr", "4e", 0, 0, 0.1189], ["Al", "4c", 0, 0.5, 0], ["Al", "4d", 0, 0.5, 0.25], ["Al", "4e", 0, 0, 0.375]]}}, "measured": ["Measured at an unlisted temperature: a = 3.999 Å and c = 17.283 Å (Ma et al., Acta Crystallographica B, 1992; COD 2100751). The relaxed volume is 1.3% larger. In the measured cell, the relaxed fractional coordinates put every atom within 0.01 Å of its measured place."], "notes_on_the_results": {"notes": ["Relaxed ZrAl₃: space group I4/mmm, 8 atoms in the primitive cell, 17.49 Å³ per atom, 4.09 g/cm³", "Neighbours: Zr has 12 Al (4 at 2.84, 4 at 2.88 and 4 at 3.04 Å) [cuboctahedron]. Al1 has 8 Al (4 at 2.84 and 4 at 2.95 Å) and 4 Zr at 2.88 Å [cuboctahedron]. Al2 has 8 Al (4 at 2.84 and 4 at 2.96 Å) and 4 Zr at 3.04 Å [cuboctahedron]. Al3 has 4 Zr at 2.84 Å and 8 Al (4 at 2.95 and 4 at 2.96 Å) [cuboctahedron].", "Formation energy: −0.499 eV per atom, from hcp Zr (space group P6_3/mmc) and fcc Al (space group Fm-3m).", "Magnetism: no moments survive from a start with parallel spins.", "Band gap (optB88-vdW): none, so it is a metal. Its electrons could fill whole bands, but these overlap the next by at least 1.88 eV. The density of states at the Fermi level, averaged over about 0.1 eV, is 0.25 per eV per atom."]}, "run_times": {"this_calculation": ["VASP, optB88-vdW single point, 2 runs (8 atoms): 33 s (75 k-points, spin-polarised, light settings) and 43 s (400 k-points) on 16 vCPUs.", "The learned potential PET-OMat, finite-difference Hessian to precondition DFT's relaxation, 2 runs (8 atoms): 9 to 10 s each on 4 vCPUs (Intel Xeon).", "VASP, optB88-vdW relaxation, 2 runs (8 atoms): 75 s (144 k-points, 4 steps) and 1.9 min (400 k-points, 3 steps) on 16 vCPUs (AMD EPYC).", "VASP, optB88-vdW single point with band energies (8 atoms, 400 k-points, bands at 87 k-points): 76 s on 16 vCPUs (AMD EPYC).", "Together these used 92 vCPU-minutes."]}}